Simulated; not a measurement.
{"formula": "PuH2", "space_group": "Fm-3m", "property": "relaxed structure and formation energy", "method": {"name": "r²SCAN", "program": "dft", "known_error": "On compounds of Pa to Cm in our tests, with or without rVV10, it missed over 50 measured formation enthalpies by 0.07 to 0.08 eV per atom and 147 volumes by 2.2% on average."}, "notes": ["A learned potential took the relaxation's first steps, and DFT finished it. No distortion of lower symmetry was looked for, except any that an order of spins or orbitals brings, so the crystal may be unstable against one.", "The values with spin–orbit coupling rest on a further run, with no atom moved and the spins started along c. All the others leave it out. With Pa to Cm we haven't tested the coupling's effect on the formation energy, which can differ much between functionals.", "The hull is built from a list of measured and predicted phases of these elements, in the same method. Most of those were relaxed by a learned potential and then loosely by DFT, which in a few left the potential's cell as it was.", "In our tests the cohesive energies of Th to Cm missed by up to 1 eV per atom.", "The density takes Pu's mass number as 244.", "The formation energy leaves out zero-point energy, which matters with so much hydrogen.", "A partly filled 5f shell has several states in r²SCAN, and a calculation can end in one that is up to 0.1 eV per atom above the lowest, with another gap and another ranking of the magnetic orders.", "The moments on plutonium are the spins alone, without the orbital moment, which opposes the spin and is usually as large or larger. The real moments on plutonium, and their order, may be quite different, or they may vanish. With five 5f electrons plutonium's real moment is about 1 μB at most, and with six it is zero, so a larger spin here doesn't mean a larger real moment.", "Plutonium has no stable isotope, so this crystal is radioactive.", "Its two gaps alone don't show whether spin–orbit coupling has inverted the bands.", "r²SCAN can give a metal moments that are too large, or that the real one lacks, and can choose the wrong order."], "caution": "Some of these results are doubtful; see the notes after them.", "values": {"formation_energy_eV_per_atom": -0.638, "energy_above_hull_meV_per_atom": 0, "cohesive_energy_eV_per_atom": 3.27, "band_gap_eV": 0.0, "states_at_fermi_level_per_eV_per_atom": 0.016, "unenhanced_sommerfeld_coefficient_mJ_per_K2_per_mol_of_atoms": 0.04, "density_g_per_cm3": 10.77, "volume_Å3_per_atom": 12.64, "magnetic_order": "antiferromagnetic", "kind_of_order_is_decided_in_this_method": true, "net_moment_μB_per_formula_unit": 0.0, "formation_energy_with_spin_orbit_eV_per_atom": -0.622, "band_gap_with_spin_orbit_eV": 0.08, "dimensions_of_bonding": 3, "is_polar": false, "nearest_neighbours_Å": {"Pu–H": 2.31}, "neighbours": {"Pu": "8 H at 2.31 Å [PuH₈ cube]", "H": "4 Pu at 2.31 Å"}, "shortest_distances_of_other_pairs_Å": {"Pu–Pu": 3.77}, "lowest_mixture_of_other_formulas": [{"formula": "Pu2H5", "space_group": "I4_1/amd", "share_of_atoms": 0.933, "formation_energy_eV_per_atom": -0.603, "structure_is_by_analogy": true}, {"formula": "Pu", "space_group": "C2/m", "share_of_atoms": 0.067, "formation_energy_eV_per_atom": -0.025, "lies_below_the_elements_reference": true, "structure_is_from": "the Materials Project"}], "energy_above_that_mixture_meV_per_atom": -74}, "measured": ["Measured at an unlisted temperature: a = 5.359 Å (Coffinberry and Ellinger, International Conference on Peaceful Uses of Atomic Energy, Geneva: Proceedings 8, 826, 1955; COD 1537735). The relaxed volume is 1.4% smaller.", "Measured: density 10.4 g/cm³ (fcc).", "Measured: density 10.4 g/cm³ (298 K).", "Measured: formation enthalpy -31.7 kcal/mol, or -0.458 eV/atom (298 K).", "Measured: formation enthalpy -31.7 kcal/mol (298 K).", "Measured: formation enthalpy -33.3 kcal/mol (298 K)."], "structure": {"cell": {"a": 5.334}, "sites": [["Pu", "4a", 0, 0, 0], ["H", "8c", 0.25, 0.25, 0.25]], "relaxed_in": "r²SCAN", "before_relaxation": {"source": "a measured one from the Crystallography Open Database", "space_group": "Fm-3m", "cell": {"a": 5.359}, "sites": [["Pu", "4a", 0, 0, 0], ["H", "8c", 0.25, 0.25, 0.25]]}}, "notes_on_the_results": {"notes": ["The states at the Fermi level are averaged over about 0.1 eV. The mesh of k-points doesn't resolve so few, so they and the Sommerfeld coefficient are only rough.", "The formation energy is relative to distorted δ-Pu (not its usual form, antiferromagnetic in r²SCAN, unlike the real metal) and H₂ molecules.", "No other structure of this formula was found to lie lower.", "The relaxed crystal is itself among the listed phases, one from the Materials Project, and the Materials Project or the COD lists a sample in its space group.", "In its magnetic order, a distortion strains the crystal by up to 1.8% and shifts atoms by up to 0.05 Å, which is averaged out in the structure that is given.", "Any gap is under 0.05 eV, as the valence and conduction bands touch or nearly do. They are at most 0.01 eV apart. DFT can miss strong correlation in the 5f bands of plutonium, so the real states at the Fermi level may be quite different.", "Its bands, in r²SCAN, touch or overlap only slightly, and that functional can close a real gap."]}, "run_times": {"relaxation_and_ground_state": ["r²SCAN single point, 10 runs (spin-polarised): from 3 s (3 atoms, 6×6×6 k-mesh) to 45 s (12 atoms, 432 k-points, light settings) on 4 vCPUs (AMD EPYC), summing to 2.8 min.", "r²SCAN relaxation, 2 runs (spin-polarised): 20 s (6 atoms, 256 k-points, 5 steps) and 23 s (3 atoms, 1,024 k-points, 7 steps) on 4 vCPUs (AMD EPYC).", "r²SCAN relaxation, 2 runs (spin-polarised): 13 s (3 atoms, 17×17×17 k-mesh, 4 steps) and 20 s (6 atoms, 500 k-points, 5 steps) on 16 vCPUs (AMD EPYC).", "r²SCAN single point with band energies, 4 runs (6 atoms, 500 k-points, spin-polarised): from 9 s (bands at 156 k-points) to 11 s (bands at 45 k-points) on 4 vCPUs (AMD EPYC), summing to 39 s.", "r²SCAN single point with band energies (6 atoms, 500 k-points, bands at 1,033 k-points, spin-polarised): 13 s on 16 vCPUs (AMD EPYC).", "r²SCAN single point with density of states (6 atoms, 256 k-points, 2,048-point k-mesh for the density of states, spin-polarised): 12 s on 4 vCPUs (AMD EPYC).", "r²SCAN+SOC single point with density of states (6 atoms, 256 k-points, 2,048-point k-mesh for the density of states): 40 s on 16 vCPUs (AMD EPYC).", "r²SCAN+SOC single point with band energies (6 atoms, 256 k-points, bands at 9 k-points): 85 s on 4 vCPUs (AMD EPYC).", "r²SCAN+SOC single point with band energies (6 atoms, 256 k-points, with a search for the band edges over many further k-points): 74 s on 16 vCPUs (AMD EPYC).", "Together these used 66 vCPU-minutes."]}}